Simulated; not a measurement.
{"formula": "Na2Pb3NpSe6", "space_group": "C2/m", "property": "band gap", "method": {"name": "HSE06, without phonons or spin–orbit coupling", "program": "dft", "known_error": "We have no test on such magnets, and in our tests on four magnetic dioxides of actinides HSE06 missed the measured gap by 0.3 eV on average."}, "notes": ["Whether the gap is direct is judged in the zone of the magnetic cell, which is twice as large as the crystal's primitive cell and folds its bands.", "Spin–orbit coupling, which is left out, splits a partly filled f shell, and may change this gap markedly.", "The remaining notes are on the crystal's structure and ground state.", "A partly filled 5f shell has several states in r²SCAN, and a calculation can end in one that is up to 0.1 eV per atom above the lowest, with another gap and another ranking of the magnetic orders.", "The ground state's moments on neptunium are the spins alone, without the orbital moments that spin–orbit coupling brings. The real moments on neptunium, and their order, may be quite different, or they may vanish.", "r²SCAN puts the filled 5f levels of neptunium too high and the empty ones too low, so the real gap may be much wider than r²SCAN's.", "r²SCAN+rVV10 can choose the wrong magnetic order, or give one to a crystal that really has none."], "caution": "The crystal's structure or ground state is in some doubt; see the notes after the results.", "values": {"band_gap_eV": 1.62, "gap_type": "indirect", "least_direct_gap_eV": 1.69, "band_gap_with_spin_orbit_eV": null}, "structure": {"cell": {"a": 7.362, "b": 12.673, "c": 7.426, "beta": 108.82}, "sites": [["Na", "4g", 0, 0.1669, 0], ["Pb", "2c", 0, 0, 0.5], ["Pb", "4h", 0, 0.334, 0.5], ["Np", "2b", 0, 0.5, 0], ["Se", "4i", 0.2657, 0, 0.2449], ["Se", "8j", 0.2353, 0.3431, 0.2305]], "relaxed_in": "r²SCAN+rVV10", "starting_structure": "a calculated one from the Alexandria database"}, "ground_state": {"method": "r²SCAN+rVV10", "program": "dft", "energy_above_hull_meV_per_atom": 0, "band_gap_eV": 0.98, "band_gap_with_spin_orbit_eV": 0.85, "magnetic_order": "antiferromagnetic"}, "notes_on_the_results": {"notes": ["HSE06 with spin–orbit coupling isn't set up here for magnets. The change that the coupling makes in r²SCAN+rVV10 would leave a gap of 1.49 eV, but what it does to this partly filled shell there needn't hold in HSE06.", "The remaining notes are on the crystal's structure and ground state.", "The ground state's band edges weren't searched for again with spin–orbit coupling, so its gap with that may be too wide."]}, "run_times": {"this_property": ["HSE06 single point with band energies (24 atoms, 12 k-points, bands at 7 k-points, spin-polarised): 35 min on 32 vCPUs (Intel Xeon).", "PBEsol+U single point, 2 runs (24 atoms, 4 k-points, spin-polarised): 41 s to 14 min each on 4 vCPUs (Intel Xeon).", "PBEsol+U search for the lowest filling of the orbitals (24 atoms, 4 k-points, spin-polarised, light settings): 5.9 min on 16 vCPUs (AMD EPYC).", "HSE06 single point with band energies, with its SCF unconverged, 2 runs (24 atoms, 12 k-points, bands at 7 k-points, spin-polarised): 5.7 to 13 min each on 32 vCPUs (Intel Xeon).", "Together these used 31 vCPU-hours."]}}